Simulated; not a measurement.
{"formula": "Cu2CdGeS4", "space_group": "Pmn2_1", "property": "point defect", "of": {"defect": "F on S's site", "site": ["S", "2a", 0, 0.3451, 0.9027]}, "method": {"name": "HSE06 supercell at one k-point, with the atoms held where r²SCAN left them after a search in PBEsol, and corrected for its size", "program": "VASP 6.6.1, with our DFT code for the band gap and the permittivities, and pydefect 0.10.1 for the correction", "known_error": "Twenty donors' levels were 0.13 eV from measured ones on average, but the eight deeper than 0.1 eV were 0.3 off and the worst 1.2."}, "notes": ["Only the nearest neighbours are listed, so longer bonds may be left out.", "The remaining notes are on the crystal's structure and ground state.", "r²SCAN puts Cu's and Ag's filled d levels too high, so such a compound's gap is typically 0.6 to 1.1 eV too narrow, and can close."], "structure": {"cell": {"a": 7.698, "b": 6.536, "c": 6.293}, "sites": [["Cu", "4b", 0.2494, 0.172, 0], ["Cd", "2a", 0, 0.3423, 0.498], ["Ge", "2a", 0, 0.6776, 0.9958], ["S", "2a", 0, 0.3451, 0.9027], ["S", "2a", 0, 0.7047, 0.3523], ["S", "4b", 0.2304, 0.8449, 0.863]], "relaxed_in": "r²SCAN", "starting_structure": "a measured one from the Crystallography Open Database"}, "values": {"host_band_gap_eV": 1.67, "stable_charges": [1, -1], "transition_levels": [{"charges": "+1/-1", "above_valence_band_eV": 1.15, "below_conduction_band_eV": 0.53}]}, "ground_state": {"method": "r²SCAN", "program": "our DFT code", "energy_above_hull_meV_per_atom": 0, "magnetic_order": "none"}, "notes_on_the_results": {"notes": ["Charges from +1 to −1 were calculated, in a supercell of 64 atoms whose images lie 11.9 Å apart. There, at one mean-value k-point, away from Γ, VASP relaxed eleven defect structures with PBEsol, and then, with r²SCAN, the best at each charge that the defect held. A relaxation stops, often at its first step in the second functional, once it is predicted to gain under 4 meV more in the first or 8 meV in the second, and that gain is counted. One that runs out of steps may have up to 50 meV left. The size correction (after Kumagai and Oba) uses a static permittivity of 9.8 to 10.7 by axis. Of three sites it is on the one that is lowest at a charge of +1, by 0.02 and 0.19 eV in PBEsol. Its other charges were started only there, and on another site its levels may differ.", "VASP then ran HSE06 on four of the defect's structures and on the perfect cell, with the atoms held. Those are the states that were stable in r²SCAN or might become so, and the hybrid hasn't tested any other charge. The valence-band top is the perfect cell's highest level, moved by r²SCAN's step from its k-point to the true top, and the gap of 1.7 eV is HSE06's by our DFT code.", "As the Fermi level rises through the gap, the defect's charge goes from +1 to −1. (+1/−1) lies 1.15 eV above the valence-band top and 0.53 eV below the conduction-band bottom. It takes more than one electron at once (negative U), and there the charge 0 lies 0.43 eV higher.", "Counting from the valence-band top, the study from r²SCAN's energies, in the same gap, has (+1/−1) at 1.07 eV.", "At a charge of +1, it has 1 Ge at 1.84 Å and 1 Cd at 2.45 Å, where S had 1 Ge at 2.25 Å, 2 Cu at 2.31 Å and 1 Cd at 2.55 Å, and lies 0.7 Å off the site. At a charge of −1, it has 1 Cd at 2.20 Å and 2 Cu at 2.25 Å, where S had 1 Ge at 2.25 Å, 2 Cu at 2.31 Å and 1 Cd at 2.55 Å, and lies 0.9 Å off the site."]}, "run_times": {"this_property": ["Our DFT code, r²SCAN single point (16 atoms, 36 k-points): 9 s on 4 vCPUs (AMD EPYC).", "Our DFT code, HSE06 single point (16 atoms, 54 k-points): 75 s on 16 vCPUs (AMD EPYC).", "Our DFT code, r²SCAN single point with band energies (16 atoms, 64 k-points, bands at 4 k-points): 14 s on 4 vCPUs (AMD EPYC).", "Our DFT code, r²SCAN DFPT Γ-point phonons, permittivity and Born charges with their ground state (16 atoms, 72 k-points, 504-point k-mesh for the density and further k-points of its own for the field's response): 3.0 min on 16 vCPUs (AMD EPYC).", "pydefect, finite-size charge corrections, 16 runs: 2 to 3 s each on 4 vCPUs, summing to 35 s.", "Its runs, timed or not, include those on the perfect crystal, and the semilocal search for the defect's structures."]}}